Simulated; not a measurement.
{"formula": "PtP2O6F2", "space_group": "P-3", "property": "infrared spectrum", "method": {"name": "r²SCAN+rVV10, from the harmonic vibrations at Γ and the Born charges, with the response to a field in r²SCAN", "program": "dft", "known_error": "In our tests of r²SCAN on 200 measured infrared and Raman lines of 41 crystals, half of the frequencies were within 1.6% and nine in ten within 7%, soft ones worst, but no intensity was compared with a measurement."}, "notes": ["By symmetry, the optical modes are 5Ag + 5Eg, seen in Raman spectra alone; and 5Au + 5Eu, seen in infrared spectra alone.", "Only a few kinds of bond are examined in naming a mode's motion, so it may also stretch others.", "The lines are at their harmonic, transverse frequencies. Stability away from Γ wasn't calculated. Intensities are areas, averaged over directions and for a mole of the formula as it's written. A relative one has the largest as 100, and is null where symmetry forbids the line. Brackets give the direction of the field that is absorbed. Only the main shares of the kinetic energy are given.", "The values leave out spin–orbit coupling.", "The remaining notes are on the crystal's structure and ground state.", "In our tests on compounds of Rh, Ir, Pd, Pt or Au with oxygen or a halogen, the gap in r²SCAN+rVV10 was typically 30 to 50% narrower than HSE06's, which may itself be too wide."], "values": {"infrared_active_lines": 10, "strongest_line_cm-1": 1037, "its_intensity_km_per_mol": 6098, "total_intensity_km_per_mol": 8446, "highest_polar_longitudinal_frequency_cm-1": 1187, "lines": [{"frequency_cm-1": 138, "symmetry": "Eg", "relative_intensity": null, "raman_active": true, "kinetic_energy": "O 67%, F 23%", "motion": "turns PO₃F groups"}, {"frequency_cm-1": 152, "symmetry": "Eu (⊥ c)", "relative_intensity": 0, "raman_active": false, "kinetic_energy": "F 51%, O 45%", "motion": "turns PO₃F groups"}, {"frequency_cm-1": 211, "symmetry": "Ag", "relative_intensity": null, "raman_active": true, "kinetic_energy": "O 54%, P 28%, F 18%", "motion": "shifts PO₃F groups"}, {"frequency_cm-1": 231, "symmetry": "Eg", "relative_intensity": null, "raman_active": true, "kinetic_energy": "F 54%, O 30%, P 15%"}, {"frequency_cm-1": 264, "symmetry": "Au (∥ c)", "relative_intensity": 0, "raman_active": false, "kinetic_energy": "O 61%, Pt 28%"}, {"frequency_cm-1": 275, "symmetry": "Eu (⊥ c)", "relative_intensity": 3, "raman_active": false, "kinetic_energy": "O 40%, Pt 30%, F 24%"}, {"frequency_cm-1": 386, "symmetry": "Ag", "relative_intensity": null, "raman_active": true, "kinetic_energy": "O 68%, P 17%, F 15%", "motion": "turns PO₃F groups"}, {"frequency_cm-1": 386, "symmetry": "Au (∥ c)", "relative_intensity": 0, "raman_active": false, "kinetic_energy": "O 34%, P 28%, F 23%"}, {"frequency_cm-1": 401, "symmetry": "Eg", "relative_intensity": null, "raman_active": true, "kinetic_energy": "O 69%, F 18%", "motion": "bends PO₃F groups"}, {"frequency_cm-1": 419, "symmetry": "Eu (⊥ c)", "relative_intensity": 3, "raman_active": false, "kinetic_energy": "O 57%, P 20%", "motion": "bends PO₃F groups"}, {"frequency_cm-1": 502, "symmetry": "Ag", "relative_intensity": null, "raman_active": true, "kinetic_energy": "O 83%", "motion": "bends PO₃F groups"}, {"frequency_cm-1": 533, "symmetry": "Au (∥ c)", "relative_intensity": 3, "raman_active": false, "kinetic_energy": "O 86%", "motion": "bends PO₃F groups"}, {"frequency_cm-1": 612, "symmetry": "Eg", "relative_intensity": null, "raman_active": true, "kinetic_energy": "O 68%, P 27%", "motion": "bends PO₃F groups"}, {"frequency_cm-1": 636, "symmetry": "Eu (⊥ c)", "relative_intensity": 7, "raman_active": false, "kinetic_energy": "O 70%, P 22%", "motion": "bends PO₃F groups"}, {"frequency_cm-1": 897, "symmetry": "Au (∥ c)", "relative_intensity": 9, "raman_active": false, "kinetic_energy": "F 60%, P 33%", "motion": "stretches P–F"}, {"frequency_cm-1": 921, "symmetry": "Ag", "relative_intensity": null, "raman_active": true, "kinetic_energy": "F 51%, O 25%, P 24%", "motion": "stretches P–F"}, {"frequency_cm-1": 1010, "symmetry": "Au (∥ c)", "relative_intensity": 14, "raman_active": false, "kinetic_energy": "O 87%", "motion": "stretches P–O symmetrically"}, {"frequency_cm-1": 1037, "symmetry": "Eu (⊥ c)", "relative_intensity": 100, "raman_active": false, "kinetic_energy": "O 63%, P 37%", "motion": "stretches P–O antisymmetrically"}, {"frequency_cm-1": 1074, "symmetry": "Ag", "relative_intensity": null, "raman_active": true, "kinetic_energy": "O 70%, P 24%", "motion": "stretches P–O symmetrically"}, {"frequency_cm-1": 1127, "symmetry": "Eg", "relative_intensity": null, "raman_active": true, "kinetic_energy": "O 66%, P 34%", "motion": "stretches P–O antisymmetrically"}]}, "structure": {"cell": {"a": 4.797, "c": 6.79}, "sites": [["Pt", "1a", 0, 0, 0], ["P", "2d", "1/3", "2/3", 0.2314], ["O", "6g", 0.0373, 0.3489, 0.1751], ["F", "2d", "1/3", "2/3", 0.4581]], "relaxed_in": "r²SCAN+rVV10", "starting_structure": "a calculated one from the Alexandria database"}, "ground_state": {"method": "r²SCAN+rVV10", "program": "dft", "energy_above_hull_meV_per_atom": 0, "magnetic_order": "none"}, "notes_on_the_results": {"notes": ["The Born charges, as means over directions and each element's atoms, are 3.20 for Pt, 4.16 for P, −1.58 for O and −1.01 for F. A line's dipole needn't follow from the mean Born charges, since their principal values run from 2.04 to 3.78 for Pt, from −3.18 to −0.61 for O and from −1.69 to −0.67 for F."]}, "run_times": {"this_property": ["r²SCAN+rVV10 finite-difference Γ-point phonons with their ground state (11 atoms, 81 k-points): 34 s on 16 vCPUs (AMD EPYC).", "r²SCAN DFPT permittivity and Born charges with their ground state (11 atoms, 81 k-points, further k-points of its own for the field's response): 10 s on 16 vCPUs (AMD EPYC).", "Together these used 12 vCPU-minutes."]}}